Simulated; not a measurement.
{"fragment": "BH3", "formula": "BH3", "face": "Mo(321)", "about": "Part of a network of reactions for the thermal atomic layer deposition of Mo on itself. The slab was cut from the crystal at rev-vdW-DF2's lattice (a = 3.149 Å), and is 8.2 Å thick, with its lowest 45% of atoms held. It has narrow (110) terraces, between close-packed steps. In rev-vdW-DF2's tests of this slab with Cl, CO and an adatom, a finer k-mesh than the energies' moved an energy of adsorption by up to 0.02 eV (0.9%), a wider cell (where the site was the same) by 0.010 eV (0.5%), and more held layers by 0.007 eV (0.4%), where the percentages are of those energies' mean size.", "method": "Plane-wave PAW DFT. rev-vdW-DF2 made the structures and vibrations, from starts that learned potentials proposed, and r²SCAN+rVV10, optB88-vdW and RPBE are single points on those structures. optB88-vdW is close kin to rev-vdW-DF2, so their agreement shows little, and RPBE has no dispersion, so it binds large fragments too weakly. A star marks what is adsorbed. Each fragment is alone in its cell on a clean face, where a film that grows is crowded and rough. Energies are electronic, with no zero-point energy unless they say so. The slab is Mo66, with its lowest 30 atoms held, in a cell of 1.11 nm² by 22.5 Å, with a dipole correction. Its k-mesh is 2×2 shifted for structures and 3×3 for energies, which are extrapolated from a Gaussian smearing of 0.2 eV. Each energy had a search for lower electronic states. rev-vdW-DF2's also tested for a magnet, and the other methods have spin only where it found one. Free molecules and solids were relaxed in rev-vdW-DF2 too, in cells and meshes of their own, and each method has one cutoff for them and the slab. Atoms count as bonded within 1.22 times the sum of their covalent radii plus 0.1 Å, and hollows of different stacking aren't told apart. Wavenumbers are with the slab held still, so by the reduced mass the stretch of a bond to one of its atoms is too low, by up to about half where that atom is much the lighter.", "search": "The learned potential PET-MAD relaxed 32 starts, which were made by docking it at random sites. It then tried 16 changes to the lowest. Another learned potential relaxed 96 more starts. DFT relaxed 3 of the proposed structures.", "known_errors": ["Against 9 binding energies of H, O and small molecules on Ru, Rh and Ir, derived from measurements, the mean absolute error was 0.33 eV (29% of the mean size) in rev-vdW-DF2, 0.49 (43%) in r²SCAN+rVV10, 0.33 (29%) in optB88-vdW and 0.29 (25%) in RPBE. In rev-vdW-DF2, all of them were too strong. RPBE's error is mostly that of NH₃ and two alkanes, which it binds too weakly or not at all. In rev-vdW-DF2, 7 differences between them of over 0.2 eV (0.61 on average) were 25% off, and 100% had the right sign. So rev-vdW-DF2 missed our pass mark (0.2 eV and 25%, with differences under 50% off and 85% right in sign). Trends between faces are barely tested. No measured case had a halogen, a precursor or a large ligand, or was on Mo or a compound.", "A random 75 early fragments were searched again, about three times as hard and from another seed. In rev-vdW-DF2 that found a state over 0.1 eV lower (3% of a mean formation energy) in 6 of them, by at most 0.8 eV. The larger ones among them had had about 50 to 65 starts on PET-MAD, where later ones have 112."], "first_starts_that_became_something_else_on_PET-MAD": {"BH2* + H*": 3}, "adsorption_energy_eV": {"reaction": "BH3(g) → BH3*", "rev-vdW-DF2": -2.88, "r²SCAN+rVV10": -3.12, "optB88-vdW": -2.64, "RPBE": -2.29, "range": "0.83 eV, 30% of their mean size (0.48 eV without RPBE)", "signs": "agree"}, "desorption": {"about": "Whole, by detailed balance with an ideal gas, assuming that every collision sticks with no barrier, on 15 sites a nm². It may react sooner. The adsorbate's atoms vibrate harmonically on a rigid slab, with imaginary modes and those under 50 cm⁻¹ raised to that, which understates the entropy of what is loosely bound.", "°C": [200, 300, 400], "rev-vdW-DF2_zero_point_change_on_adsorbing_eV": 0.01, "free_energy_of_adsorption_at_10_Pa_eV": {"rev-vdW-DF2": [-1.74, -1.5, -1.26], "r²SCAN+rVV10": [-1.99, -1.74, -1.5], "optB88-vdW": [-1.51, -1.26, -1.02], "RPBE": [-1.15, -0.91, -0.66]}, "log10_rate_constant_per_s": {"rev-vdW-DF2": [-14.2, -8.9, -5.1], "r²SCAN+rVV10": [-16.8, -11.0, -6.9], "optB88-vdW": [-11.7, -6.8, -3.4], "RPBE": [-7.9, -3.7, -0.7], "range": [8.9, 7.3, 6.2], "range_without_RPBE": [5.1, 4.2, 3.5]}}, "in_rev-vdW-DF2": {"bonded": "B to 4 Mo; H to 1 Mo (×3)", "bonds_to_the_slab_Å": {"B1–Mo(s)": [2.36, 2.37, 2.39, 2.43], "H2–Mo(s)": [2.01], "H3–Mo(s)": [1.9], "H4–Mo(s)": [1.98]}, "own_bonds_Å": {"B1–H2": 1.28, "B1–H3": 1.39, "B1–H4": 1.29}, "bader_charge_e": -0.85, "bader_charges_e": {"B1": 0.65, "H2": -0.54, "H3": -0.45, "H4": -0.52}, "work_function_eV": {"clean": 4.45, "with_it": 4.43}, "d_band_centre_of_the_bonded_atoms_when_clean_eV": -0.2, "largest_move_of_a_slab_atom_Å": 0.09, "wavenumbers_cm-1": "271 343 389 450 612 731 902 1168 1300 1357 1887 1918", "poses_and_their_eV_above_it_on_the_structures_mesh": [["B to 4 Mo; H to 1 Mo (×3)", 0.0], ["B to 3 Mo; H to 1 Mo (×3)", 0.08], ["B to 3 Mo; H to 1 Mo (×3)", 0.17]], "structure_Å": "B1 0.00 0.00 0.46; H2 -0.41 -0.77 1.40; H3 -0.95 1.01 0.37; H4 0.98 0.59 1.06; Mo(s) 0.80 -1.27 -1.45; Mo(s) -1.22 0.61 -1.47; Mo(s) 1.74 1.13 -0.68; Mo(s) -1.17 -2.05 0.03"}, "run_times": ["a search for a fragment's poses with the learned potential PET-MAD (70 atoms): 90 s on 16 vCPUs (Intel Xeon).", "relaxations with a learned potential, and not DFT (70 atoms): 10 s on one shared H100.", "rev-vdW-DF2 relaxation of a slab, 4 runs (66 to 70 atoms): 29 to 127 s each on 16 vCPUs (AMD EPYC, Intel Xeon).", "rev-vdW-DF2 single point on a slab, with a search for lower electronic states, 4 runs (66 to 70 atoms): 15 to 1,042 s each on 16 vCPUs (AMD EPYC, Intel Xeon).", "r²SCAN+rVV10 single point on a slab, with a search for lower electronic states, 2 runs (66 to 70 atoms): 109 to 215 s each on 16 vCPUs (AMD EPYC, Intel Xeon).", "optB88-vdW single point on a slab, with a search for lower electronic states, 2 runs (66 to 70 atoms): 31 to 120 s each on 16 vCPUs (AMD EPYC, Intel Xeon).", "RPBE single point on a slab, with a search for lower electronic states, 2 runs (66 to 70 atoms): 29 to 32 s each on 16 vCPUs (AMD EPYC).", "rev-vdW-DF2 force constants of an adsorbate by finite differences in the DFT code (70 atoms): 729 s on 16 vCPUs (Intel Xeon)."]}